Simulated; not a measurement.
{"formula": "KNaWBr6", "space_group": "P-31c", "property": "effective masses", "method": {"name": "r²SCAN+U+rVV10 without spin–orbit coupling or phonons, as the bare bands' conductivity masses, averaged over each edge's carriers at 300 K", "program": "The DFT code and BoltzTraP2 26.3.1", "known_error": "We have no test on magnets, whose masses depend strongly on the functional and the U."}, "notes": ["A carrier's mass is the harmonic mean over directions.", "The distance to the next band is the least at one k-point, among the states within 0.1 eV of the edge.", "A density-of-states mass is that of one band with both spins which would hold as many carriers.", "Spin–orbit coupling on its heavy atoms can change the masses markedly.", "The moments are held in their order, which a real crystal may have lost at 300 K. Another order, even of nearly the same energy, can halve or double a heavy mass.", "These masses can depend strongly on the U, and with the same U two codes differed by a quarter in one of our tests. Real carriers in such a crystal may hop as small polarons, which are left out.", "The remaining notes are on the crystal's structure and ground state.", "The magnetic orders were compared without spin–orbit coupling, which is strong on W, and can change which is lowest.", "r²SCAN+U+rVV10 can choose the wrong magnetic order, or give one to a crystal that really has none."], "caution": "The crystal's structure or ground state is in some doubt; see the notes after the results.", "values": {"electron_mass_mₑ": 2.1, "electron_masses_by_direction_mₑ": {"in the ab plane": 2.2, "along c": 2.0}, "electron_density_of_states_mass_mₑ": 1.1, "effective_density_of_conduction_states_at_300_K_per_cm3": 3.1e+19, "conduction_bottom_at": "Γ", "distance_to_the_next_conduction_band_of_its_spin_eV": 0.0, "distance_to_the_conduction_bottom_of_the_other_spin_eV": 1.12, "hole_mass_mₑ": 2.7, "hole_masses_by_direction_mₑ": {"in the ab plane": 2.5, "along c": 3.0}, "hole_density_of_states_mass_mₑ": 2.9, "effective_density_of_valence_states_at_300_K_per_cm3": 1.2e+20, "valence_top_at": "M", "distance_to_the_next_valence_band_of_its_spin_eV": 0.0, "distance_to_the_valence_top_of_the_other_spin_eV": 0.62}, "structure": {"cell": {"a": 7.217, "c": 13.125}, "sites": [["K", "2b", 0, 0, 0], ["Na", "2c", "1/3", "2/3", 0.25], ["W", "2d", "2/3", "1/3", 0.25], ["Br", "12i", 0.0385, 0.3851, 0.6367]], "relaxed_in": "r²SCAN+U+rVV10 (U = 3 eV on W)", "starting_structure": "a calculated one from the Alexandria database"}, "ground_state": {"method": "r²SCAN+U+rVV10", "program": "dft", "energy_above_hull_meV_per_atom": 42, "magnetic_order": "ferromagnetic", "kind_of_order_is_decided_in_this_method": false}, "notes_on_the_results": {"notes": ["The remaining notes are on the crystal's structure and ground state.", "The magnetic order is undecided, since the lowest states are too close to rank with confidence. The spins lie 7.2 Å or more apart and hardly couple, so they would be paramagnetic at all but the lowest temperatures.", "The gap depends on the order: in r²SCAN+U+rVV10 and on the same k-points, another state, with opposed spins and no net moment, has a gap that is 0.23 eV wider.", "The gap in r²SCAN+U+rVV10 may be too narrow, but a U on Mo or W can also open a gap in a crystal that is really a metal."]}, "run_times": {"this_property": ["r²SCAN+U+rVV10 single point with band energies, 5 runs (18 atoms, 108 k-points, spin-polarised): from 24 s (bands at 24 k-points) to 82 s (bands at 320 k-points) on 16 vCPUs (Intel Xeon), summing to 4.0 min.", "BoltzTraP2, band interpolation and Boltzmann transport (18 atoms, 6 bands, 154 irreducible k-points): 4 s on 4 vCPUs (AMD EPYC).", "Together these used 64 vCPU-minutes."]}}